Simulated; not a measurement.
{"formula": "AgF3", "space_group": "Pnma", "property": "lattice thermal conductivity", "of": {"temperature_K": 600}, "method": {"name": "the phonons' Boltzmann equation with three-phonon, four-phonon and isotope scattering but none by spins, and wave-like tunnelling between branches, on forces from r²SCAN", "program": "The DFT code, phono3py 4.13 and FourPhonon 1.3, with our own scripts for the force constants", "known_error": "In our tests near 300 K, some in PBEsol, crystals that were too anharmonic for this method or had imaginary modes came out at 0.3 to 4 times the measured value."}, "notes": ["The forces are those of the antiferromagnetic state that was calculated, at 0 K. Heat that the spins carry is left out, and so is their scattering of phonons. That scattering would lower the lattice's part, above all where the spins are disordered. In our test at 300 K, MnF₂, MnO and MnTe, and NiO and Fe₂O₃ with a U, came out at 0.7 to 1.4 times their measured conductivities, but Cr₂O₃ at 3.4 times.", "An element's sites are numbered in the order in which the structure lists them.", "Wavevectors q are in the reciprocal axes of the conventional cell.", "The remaining notes are on the crystal's structure and ground state.", "r²SCAN can choose the wrong magnetic order, or give one to a crystal that really has none."], "caution": "Some of these results are doubtful; see the notes after them.", "structure": {"cell": {"a": 5.692, "b": 7.921, "c": 5.509}, "sites": [["Ag", "4a", 0, 0, 0], ["F", "4c", 0.0149, 0.25, 0.0894], ["F", "8d", 0.2076, 0.0446, 0.7047]], "relaxed_in": "r²SCAN", "starting_structure": "a calculated one from the Alexandria database"}, "values": {"conductivity_W_per_m_K": null}, "ground_state": {"method": "r²SCAN", "program": "dft", "energy_above_hull_meV_per_atom": 0, "magnetic_order": "antiferromagnetic"}, "notes_on_the_results": {"notes": ["The conductivity isn't settled, since in displacements as large as thermal motion's at 600 K the cubic forces are 33.8% of the harmonic ones, and we trust force constants of the lattice at rest only up to 30%. The fitted force constants give no imaginary phonon.", "Its phonons' widths are on average 8.6% of their frequencies, where we trust this perturbation theory only up to 8%. The solution itself came to 2.15 W/(m K), as a mean over directions. That and the figures below may be far off, and count as no values. In our tests, crystals that were too anharmonic mostly came out at 0.4 to 0.9 times their measured conductivities, but CuI at 4 times. The force constants were fitted to the forces in 86 randomly displaced supercells, with Born charges found by perturbation theory with PBEsol+U, on the crystal as relaxed in that, with a U of 5 eV on Ag.", "By direction, the solution came to 2.36 W/(m K) along a, 2.10 along b and 1.99 along c.", "The heat capacity is 2.57 MJ/(m³ K). In displacements as large as classical thermal motion's, the cubic forces are 34% of the harmonic ones. The strongest bonds set that figure, which says little of a loosely held atom. Over all the modes, most of which carry little heat, the phonons' widths are on average 8.6% of their frequencies. Four-phonon collisions make 29% of the scattering of those that carry the heat.", "Half of the heat is carried by phonons below 82 cm⁻¹, and nine tenths below 450, in a spectrum that reaches 547 and whose widest gap runs from 307 to 364. Half is carried by free paths of over 1.6 nm, in modes that hold 8.0% of the heat capacity. Half is carried by phonons that are faster than 2.6 km/s, and half by those that live longer than 0.76 ps. These medians follow whichever modes still carry the heat, so more scattering can raise them.", "By frequency, in steps of 50 cm⁻¹ from zero, the shares of the heat are 29, 25, 6, 3, 7, 6, 0, 3, 10 and 8%, with 2% above 500. By branch, counted from the lowest at each wavevector, the first 6 carry 21, 15, 7, 4, 4 and 2%, and the other 42 together 47%.", "These are the 8 modes with the largest shares of the heat on this mesh of 405 wavevectors, each with its number of equivalent wavevectors, its frequency, speed and lifetime, and their joint share: branch 2 at q = (0, 1/5, 0), ×2, 13 cm⁻¹, 1.6 km/s, 41 ps, 1.2%; branch 1 at q = (2/9, 1/5, 1/9), ×8, 32 cm⁻¹, 3.2 km/s, 4.2 ps, 1.1%; branch 1 at q = (0, 0, 1/9), ×2, 10 cm⁻¹, 1.4 km/s, 55 ps, 1.0%; branch 1 at q = (1/9, 0, 1/9), ×4, 13 cm⁻¹, 1.6 km/s, 25 ps, 0.9%; branch 2 at q = (1/9, 0, 1/9), ×4, 13 cm⁻¹, 1.6 km/s, 22 ps, 0.9%; branch 1 at q = (1/9, 1/5, 1/9), ×8, 18 cm⁻¹, 1.5 km/s, 12 ps, 0.9%; branch 1 at q = (0, 1/5, 0), ×2, 12 cm⁻¹, 1.5 km/s, 28 ps, 0.7%; branch 2 at q = (1/9, 1/5, 0), ×4, 24 cm⁻¹, 2.9 km/s, 4.8 ps, 0.7%. The modes nearest Γ also stand for the longer waves that the mesh misses, so their shares, and those of the lowest frequencies, depend on the mesh. The four-phonon rates are sampled at random, so the lifetime and share of a mode that is scattered mostly that way can be far off.", "It would be 44% higher without four-phonon scattering, 1% higher with one isotope of each element, and 8% lower by relaxation times, which treat every collision as resisting the flow. Tunnelling between modes gives 24% of it, or 0.51 W/(m K), which is left out of the shares of the heat above. Our own correction for the longest sound waves, which phono3py's mesh samples poorly, gives 4% of the conductivity. In grains of 100 nm, whose walls scatter every phonon, it is 2.06 W/(m K), or 96% as much. That includes 0.51 W/(m K) of tunnelling, which was calculated again with the walls' scattering added to the modes' widths. Of the heat in those grains, tunnelling aside, half is carried below 90 cm⁻¹ and nine tenths below 453, and the lowest three branches carry 40%. With tunnelling, the conductivity within such a grain is 2.26 W/(m K) along a, 2.01 along b and 1.90 along c. Tunnelling isn't calculated again for the mean values without four-phonon scattering and with one isotope of each element, but is held at 0.51 W/(m K).", "By the fitted force constants, the lowest optical mode at Γ is 60 cm⁻¹, moving the atoms mostly along a, with 70% of its kinetic energy on Ag and 30% on F (30% on F2); and the lowest mode of the waves that double the cell, at q = (0, 1/2, 0), is 34 cm⁻¹, moving the atoms mostly along a, with 64% of its kinetic energy on Ag and 36% on F (24% on F2 and 12% on F1). Under 40 cm⁻¹ the fit can be off by tens of cm⁻¹, and can hide a weak instability. A mode can be low because its atoms are heavy, so these shares needn't show which atom is held most loosely.", "At 600 K its phonons are strongly damped. Heat then also shifts their frequencies, which is left out, and can change the value by a third or more.", "A separate calculation of its harmonic spectrum, by frozen waves, found no imaginary mode at its own wavevectors.", "The remaining notes are on the crystal's structure and ground state.", "Without a U, the gap in r²SCAN of a compound with moments on an open d shell can be several times too narrow."]}, "run_times": {"this_property": ["Drawing of randomly displaced supercells: 3 s on 4 vCPUs (AMD EPYC).", "r²SCAN single point, 90 runs (spin-polarised): from 15 s (48 atoms, 2×2×2 k-mesh) to 84 s (80 atoms, 12 k-points) on 16 vCPUs (AMD EPYC), summing to 46 min.", "PBEsol+U single point (16 atoms, 36 k-points, spin-polarised): 12 s on 4 vCPUs (AMD EPYC).", "PBEsol+U single point, 2 runs (16 atoms, spin-polarised): 10 s (180 k-points) and 13 s (192 k-points) on 16 vCPUs (AMD EPYC).", "PBEsol+U relaxation (16 atoms, 72 k-points, spin-polarised, 7 steps): 14 s on 16 vCPUs (AMD EPYC).", "PBEsol+U single point with band energies, 3 runs (16 atoms, 180 k-points, spin-polarised): from 12 s (bands at 10 k-points) to 21 s (bands at 166 k-points) on 16 vCPUs (AMD EPYC), summing to 48 s.", "PBEsol+U DFPT permittivity and Born charges with their ground state (16 atoms, 96 k-points, 245-point k-mesh for the density and further k-points of its own for the field's response, spin-polarised): 4.5 min on 16 vCPUs (AMD EPYC).", "phono3py and FourPhonon, phonon Boltzmann transport with three-phonon scattering and randomly sampled four-phonon processes, after a fit of force constants to given forces (16 atoms, 405 three-phonon q-points): 4.6 min on 16 vCPUs (AMD EPYC).", "Together these used 15 vCPU-hours."]}}